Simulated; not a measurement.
{"formula": "C18H14ClNO3", "space_group": "P2_1", "property": "refractive index and optical absorption", "method": {"name": "r²SCAN+rVV10 by independent particles, moved to HSE06's gap, without excitons, local fields, phonons or spin–orbit coupling", "program": "dft", "known_error": "In our tests on three crystals of molecules or rare-gas atoms the refractive index was 6 to 9% too high, partly because their relaxed cells are denser than the measured ones."}, "notes": ["Local fields, which are strong in a molecule or a molecular ion, would lower the index most along its bonds, and can halve the birefringence, though they hardly changed a carbonate's.", "The onsets rest on HSE06's gap, which is too narrow in such crystals, and leave out excitons, which lower a real edge and so take back much of that error, or reverse it. In our two tests, that gap lay 0.3 and 0.4 eV above the measured edge of absorption.", "Coordinates of k are in the reciprocal axes of the conventional cell.", "The remaining notes are on the crystal's structure and ground state.", "In a crystal of molecules, the gap in r²SCAN+rVV10 was typically 35 to 45% narrower than by G₀W₀ in our tests."], "structure": {"cell": {"a": 9.716, "b": 6.52, "c": 11.395, "beta": 93.08}, "sites": [["C", "2a", 0.0142, -0.0158, 0.3766], ["C", "2a", 0.0299, 0.3405, 0.3241], ["C", "2a", 0.1129, 0.8563, 0.6771], ["C", "2a", 0.0951, 0.1541, 0.351], ["C", "2a", 0.1285, 0.5, 0.6256], ["C", "2a", 0.1114, 0.8637, -0.0244], ["C", "2a", 0.1926, 0.686, 0.6527], ["C", "2a", 0.2273, 0.9089, 0.1736], ["C", "2a", 0.2448, 0.2804, 0.9386], ["C", "2a", 0.2502, 0.1448, 0.3543], ["C", "2a", 0.2495, 0.1708, 0.0428], ["C", "2a", 0.3196, -0.0052, 0.4413], ["C", "2a", 0.3145, 0.0781, 0.2374], ["C", "2a", 0.3249, 0.4579, 0.9355], ["C", "2a", 0.3273, 0.2349, 0.1431], ["C", "2a", 0.4047, 0.5243, 0.033], ["C", "2a", 0.4049, 0.4114, 0.1372], ["C", "2a", 0.455, 0.9493, 0.3903], ["H", "2a", 0.0169, 0.9418, 0.9446], ["H", "2a", 0.0617, 0.8383, 0.3994], ["H", "2a", 0.0861, 0.7173, 0.0146], ["H", "2a", 0.0917, 0.4739, 0.3052], ["H", "2a", 0.1621, 1.0029, 0.6962], ["H", "2a", 0.1744, 0.8372, 0.9007], ["H", "2a", 0.1909, 0.3688, 0.6043], ["H", "2a", 0.1837, 0.2299, 0.8616], ["H", "2a", 0.2645, 0.8492, 0.4455], ["H", "2a", 0.3038, 0.6974, 0.653], ["H", "2a", 0.2909, 0.298, 0.3743], ["H", "2a", 0.3264, 0.5443, 0.8544], ["H", "2a", 0.3351, 0.0567, 0.5296], ["H", "2a", 0.4662, 0.6624, 0.0297], ["O", "2a", 0.1988, 0.7427, 0.2136], ["O", "2a", 0.441, 0.3806, 0.5631], ["O", "2a", 0.448, 0.996, 0.2736], ["N", "2a", 0.1872, 0.9822, 0.0644], ["Cl", "2a", 0.4947, 0.9934, 0.742]], "relaxed_in": "r²SCAN+rVV10", "starting_structure": "a measured one from the Crystallography Open Database"}, "values": {"refractive_index_at_long_wavelengths": 1.77, "electronic_permittivity": 3.13, "refractive_index_at_589_nm": 1.81, "refractive_index_at_589_nm_by_polarisation": {"at 41° from c": 1.73, "along b": 1.85, "at 44° from a": 1.86}, "birefringence_at_long_wavelengths": 0.121, "birefringence_at_589_nm": 0.13, "abbe_number": 24, "onset_of_direct_absorption_at_1_per_μm_eV": 4.38, "onset_above_band_gap_eV": 0.02, "onset_of_direct_absorption_at_10_per_μm_eV": 4.52, "direct_absorption_at_589_nm_per_μm": 0, "efficiency_of_an_ideal_solar_cell_0.5_μm_thick_by_direct_absorption_percent": 0.0}, "ground_state": {"method": "r²SCAN+rVV10", "program": "dft", "energy_above_hull_meV_per_atom": 234, "magnetic_order": "none"}, "notes_on_the_results": {"notes": ["Every transition is moved up by 0.81 eV, which makes the least direct gap 4.38 eV, as in HSE06. That is also its band gap, to within 0.02 eV.", "The transition across r²SCAN+rVV10's least direct gap, at the zone-boundary point k = (0.5, 0, −0.5), is weak: its Kane energy 2|p|²/m is 0.26 eV, as a mean over polarisations. The first transition at that point whose mean Kane energy is 1 eV or more lies 0.60 eV higher.", "Some polarisation reaches 1 per μm at 4.38 eV, and at 4.51 eV all of them do, a spread of 0.13 eV. The first polarisation lies along b and the last at 19° from c, 90° apart.", "Up to 11 eV, the mean ε₂, smoothed by 0.1 eV, has peaks of 0.74 at 4.6 eV, 3.4 at 5.3 eV and 4.8 at 5.8 eV.", "The remaining notes are on the crystal's structure and ground state.", "Its volume ends 8% smaller than in the measured structure from which it began. The calculation leaves out thermal and zero-point expansion."]}, "run_times": {"this_property": ["HSE06 single point with band energies (74 atoms, 12 k-points, bands at 7 k-points): 59 s on 32 vCPUs (Intel Xeon).", "r²SCAN+rVV10 single point with independent-particle optics (74 atoms, 24 k-points, 12-point k-mesh for the optics, 292 bands, k·p interpolation between the k-points): 37 s on 16 vCPUs (AMD EPYC).", "r²SCAN+rVV10 single point with independent-particle optics (74 atoms, 24 k-points, 1 k-point for the optics, 111 empty bands): 49 s on 16 vCPUs (AMD EPYC).", "Together these used 54 vCPU-minutes."]}}